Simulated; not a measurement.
{"formula": "MnCu3Al4", "space_group": "P4/mmm", "property": "magnetic ground state among collinear orders", "method": {"name": "r²SCAN", "program": "dft", "known_error": "On metals of V to Ni other than oxides and halides in our tests, it told rightly whether a magnet has a net moment or is an antiferromagnet in 82 of 96, made strong magnets' net moments 14% too large on average, and gave moments to 13 of 22 that have no magnetic order. Its competing phases and elements may have used any of our builds. Put on one zero, their energies agreed within 0.13 meV per atom in nine of ten, but about one magnetic run in fifty ended in another state."}, "notes": ["The moments are spins alone, and a site's is that within a sphere whose radius is about 0.4 of its atom's shortest bond.", "A label such as Al1 counts that element's sites, in the structure's order.", "Plain r²SCAN's moments in the antiferromagnetic metals that we tested were about right where the measured ones are large, but 1 to 2 μB too high where those are about 2 μB or less. Plain r²SCAN also gives moments, small or large, to many metals that have no magnetic order."], "caution": "Some of these results are doubtful; see the notes after them.", "values": {"magnetic_order": "antiferromagnetic", "kind_of_order_is_decided_in_this_method": false, "net_moment_μB_per_formula_unit": 0.0, "site_moments_μB": {"Mn": [3.01, -3.01], "Al1": [0.06, -0.06]}, "list_of_orders": [{"order": "the ground state's order (spins opposed in none of the Mn–Mn pairs at 2.89 Å and all at 12.56 Å)", "energy_meV_per_magnetic_atom": -3.6}, {"order": "parallel spins", "energy_meV_per_magnetic_atom": 0}, {"order": "spins opposed in none of the Mn–Mn pairs at 2.89 Å and half at 12.56 Å", "energy_meV_per_magnetic_atom": 5.1}, {"order": "spins opposed in 1/4 of the Mn–Mn pairs at 2.89 Å and all at 12.56 Å", "energy_meV_per_magnetic_atom": 85}, {"order": "spins opposed in all of the Mn–Mn pairs at 2.89 Å and none at 12.56 Å", "energy_meV_per_magnetic_atom": 237}]}, "structure": {"cell": {"a": 2.881, "c": 12.599}, "sites": [["Mn", "1a", 0, 0, 0], ["Cu", "1b", 0, 0, 0.5], ["Cu", "2g", 0, 0, 0.2569], ["Al", "2h", 0.5, 0.5, 0.1314], ["Al", "2h", 0.5, 0.5, 0.3775]], "relaxed_in": "r²SCAN", "starting_structure": "a calculated one from the Alexandria database"}, "ground_state": {"method": "r²SCAN", "program": "dft", "energy_above_hull_meV_per_atom": 32}, "notes_on_the_results": {"notes": ["By their coarse meshes of k-points, the list's energies can be several meV off.", "The magnetic order is undecided, since the lowest states are too close to rank with confidence. One of them has a net moment of 2.9 μB per formula unit, and the values are for another. Spins are parallel out to 12.22 Å, and opposed in all of the Mn–Mn pairs at 12.60 Å and in none at 12.89 Å. The spins form alternating (001) layers, 12.6 Å apart.", "This is the lowest state found from 14 collinear starts. The list's distances and energies, per Mn, are from rougher runs with fewer k-points, on the structure relaxed from parallel spins. With the two compared states relaxed and with the full k-points, this state lies 1.0 meV per Mn below parallel spins. The list leaves out further states, from +86 up."]}}